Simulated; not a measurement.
{"property": "adsorption energy", "adsorbate": "H", "adsorbate_name": "hydrogen atom", "adsorbate_formula": "H", "surface": "a free sheet of graphene", "series": ["Adsorption of single atoms on a free sheet of graphene, changing the element", "Adsorption of H on layered materials, changing the material"], "definition": "The energy of the slab with one adsorbate, less those of the relaxed clean slab and the free adsorbate, so that a negative one means binding. It has no zero-point, thermal or spin–orbit term.", "method": "Plane-wave PAW DFT, with a dipole correction and Gaussian smearing of 0.2 eV, extrapolated to none. r²SCAN+rVV10 relaxed the slabs at a cutoff of 570 eV with a shifted 3×3 mesh. rev-vdW-DF2 and RPBE-D3 are self-consistent single points on those structures, at 510 eV. D3 is the dftd3 library's, with zero damping for RPBE. The free adsorbate is in a box, at Γ with 0.01 eV of smearing. The DFT code's cutoffs are the middle of a smooth edge, and its single points have its search for lower electronic states. Its runs with the adsorbate are spin-polarised, with a free moment.", "slab": "The sheet has the bulk crystal's lattice, and one atom is held so that it can't drift. Its cell has 50 C, and one adsorbate on one side, which is 0.77 per nm².", "search": "The learned potential PET-MAD with D3 and another learned potential proposed poses from 128 starts and 8 further moves. DFT took a few steps in 4 trials, and went on to relax 2. The search didn't look for reactions with the surface or for sites beneath it, which may lie lower. Starts were put in contact, so a barrier may lie between the gas and a structure here.", "known_errors": "Against 9 measured energies of hydrocarbons, N₂ and CO on graphite or graphene, r²SCAN+rVV10 passed our check. It missed them by 0.01 eV on average (3% of their mean), and changes between like cases by 0.02 eV (7%). The other methods' errors in the energies were 6% in rev-vdW-DF2 and 6% in RPBE-D3. None of those adsorbates was a radical or a reactive fragment, so this case counts as unchecked. In 76 adsorptions of molecules on silicon and, less often, its oxide and nitride, mostly weak ones, the mean differences from our values corrected to CCSD(T) were 8% (0.05 eV) for r²SCAN+rVV10, 10% for rev-vdW-DF2, 12% for ωB97M-V, 15% for RPBE-D3 and 17% for HSE06-D3. In 70 random cases, two searches that were at least as thorough as this one differed by over 0.05 eV in five (by up to 1.2 eV, or about 50%), and in a sixth only one of them found a minimum with the molecule whole. So a lower structure is missed in a few per cent or more. In 25 cases, 1.3 to 2 times the area moved the energy by 0.02 eV on average (1%), and 0.19 at most. In 27 cases on nine crystalline faces, a slab half as thick again moved it by 0.01 eV on average (1%) and 0.08 at most, but on rutile TiO₂(110) the thickness moved it by up to 0.3 eV (12%).", "adsorption_energy_eV": {"r²SCAN+rVV10": -0.86, "rev-vdW-DF2": -0.94, "RPBE-D3": -0.81}, "agreement": "The 3 functionals agree on the sign. They span 0.13 eV, or 15% of r²SCAN+rVV10's value.", "the_same_from_half_of_H2_eV": {"r²SCAN+rVV10": 1.48, "rev-vdW-DF2": 1.49, "RPBE-D3": 1.48}, "in_r²SCAN+rVV10": {"geometry": {"about": "A bond here is a distance within 0.4 Å of the sum of two covalent radii, or 0.3 Å with H.", "binding": "It is bonded to 1 C of the surface.", "bonds_to_the_surface": {"adsorbate H to surface C (which had bonds to 3 C)": {"ang": [1.12], "bond_index_ICOBI": [0.82]}}, "height_of_its_lowest_H_over_the_outermost_C_ang": 1.62, "largest_move_in_the_slab_but_for_H_ang": {"C": 0.42}, "shortest_distance_to_its_periodic_images_ang": 12.27}, "parts_of_the_energy_eV": {"straining_the_slab": 1.04, "joining_the_two_in_those_shapes": -1.9}, "rVV10's_term_within_the_whole_eV": -0.02, "bader_charges_e": {"net_on_the_adsorbate's_atoms": 0.04, "at_its_closest_bonds_before_and_after": {"surface C (which had bonds to 3 C)": [0.0, 0.05]}}, "work_function_clean_and_covered_eV": [4.27, 4.09], "moments_muB": {"free_adsorbate": 1.0, "clean_slab": 0.0, "slab_with_the_adsorbate": 0.94, "of_which_on_the_adsorbate_by_hirshfeld": 0.05, "largest_on_an_atom_of_the_slab": {"C": 0.12}}, "vibrations": {"about": "Harmonic and unscaled. The slab is fixed. Modes against the surface are rough, and those under 100 cm⁻¹ aren't listed.", "adsorbed_per_cm": [2628, 1119, 1119], "change_of_zero_point_energy_on_adsorption_eV": 0.3}, "structure": {"about": "In Å, from the slab's nearest atom, with z along the outward normal.", "cell_ang": [[12.274, 0.0, 0.0], [-6.137, 10.629, 0.0], [0.0, 0.0, 17.0]], "adsorbate": ["H 0.00 0.01 1.12"], "nearest_atoms_of_the_slab": ["C 0.00 0.00 0.00", "C 0.00 1.45 -0.36", "C -1.26 -0.73 -0.35", "C 1.26 -0.73 -0.35", "C -1.22 2.13 -0.44", "C -2.46 -0.01 -0.44", "C 1.24 -2.12 -0.42", "C 1.22 2.13 -0.44", "C -1.24 -2.12 -0.43", "C 2.46 -0.01 -0.43", "C -2.46 1.42 -0.44", "C 0.00 -2.84 -0.42", "C 2.46 1.42 -0.43"]}}, "orbital_levels_from_the_vacuum_eV": {"about": "An empty level within 1.2 eV of the vacuum is left out.", "r²SCAN+rVV10": {"free_adsorbate": {"highest_filled": -7.98}}}, "runs_below": "They are those on the slab with its adsorbate, and any that ran out of memory. The references' had like inputs, and are left out with their warnings. The first steps were stopped after six on purpose, which the DFT code can call a failure.", "run_times": ["relaxations with a learned potential, and not DFT (51 atoms): 2 s on one shared H100.", "search for poses with the learned potential PET-MAD-S 1.6.0 and D3 (51 atoms): 248 s on 16 vCPUs (AMD EPYC).", "r²SCAN+rVV10 first steps from several poses in the DFT code (51 atoms): 648 s on 8 vCPUs (AMD EPYC).", "r²SCAN+rVV10 relaxation (51 atoms): 354 s on 8 vCPUs (AMD EPYC).", "r²SCAN+rVV10 forces at displaced structures, for vibrations, in the DFT code (51 atoms): 273 s on 8 vCPUs (AMD EPYC).", "r²SCAN+rVV10 single point (51 atoms): 348 s on 8 vCPUs (AMD EPYC).", "rev-vdW-DF2 and RPBE single points (51 atoms): 157 s on 8 vCPUs (AMD EPYC)."]}